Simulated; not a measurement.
{"material": "amorphous Sb₂₇Ge₂₁As₁₄S₃₈", "nominal_atomic_percent": {"As": 14.0, "Ge": 21.0, "S": 38.0, "Sb": 27.0}, "how_its_cells_were_made": "A learned potential (a NEP) cooled 6 melts of about 100 atoms (starting temperature 1200 K) at 0.7 K/ps, under 0.3 GPa, and another, PET-MAD, annealed them. VASP, in r²SCAN+rVV10 without spin, then relaxed each glass's atoms and volume at 0 K. The melts were cooled under a load, which was chosen to bring six trial glasses near their measured densities. So fast a quench leaves more disorder than a real glass has, and the composition may really crystallise or unmix.", "cell": "Number 4 of 6. One cell's values scatter about the glass's.", "atoms_in_the_cell": {"As": 14, "Ge": 22, "S": 39, "Sb": 28}, "structure": {"method": "A learned potential's quench, last relaxed in r²SCAN+rVV10 by our DFT code.", "cubic_cell_side_angstrom": 14.087, "positions_angstrom": {"As": [[8.2, 13.98, 10.26], [5.28, 8.35, 13.89], [5.07, 6.0, 6.53], [7.33, 10.44, 5.28], [2.28, 1.08, 13.6], [2.76, 1.72, 8.06], [13.16, 2.14, 8.62], [12.18, 8.24, 7.95], [8.52, 8.38, 5.99], [5.06, 4.73, 8.65], [9.19, 13.4, 3.32], [13.32, 4.43, 9.64], [0.71, 2.15, 6.75], [2.65, 4.18, 8.35]], "Ge": [[11.73, 2.27, 5.63], [4.72, 2.05, 2.27], [0.56, 0.73, 1.37], [7.27, 7.39, 7.86], [0.44, 13.83, 6.31], [6.86, 13.22, 2.52], [7.78, 5.56, 9.67], [13.56, 10.1, 12.73], [4.89, 10.52, 0.95], [9.48, 11.2, 4.41], [12.9, 13.27, 11.56], [3.86, 8.09, 3.3], [4.15, 2.13, 6.05], [3.46, 7.84, 6.76], [9.1, 1.41, 11.97], [7.17, 8.46, 12.32], [3.19, 3.08, 0.63], [10.26, 5.41, 4.63], [11.79, 13.83, 13.73], [9.99, 6.2, 12.84], [11.18, 8.04, 4.37], [13.39, 9.8, 9.47]], "S": [[4.53, 9.78, 6.6], [7.78, 3.1, 12.63], [3.32, 6.63, 1.74], [6.97, 11.23, 1.41], [4.48, 4.34, 13.35], [6.42, 6.71, 11.17], [6.37, 0.88, 1.17], [12.68, 1.55, 0.63], [6.0, 7.56, 3.62], [10.85, 3.23, 3.69], [8.64, 5.16, 1.84], [13.84, 12.96, 8.28], [2.21, 12.66, 5.83], [10.02, 6.26, 10.56], [1.21, 2.43, 12.14], [8.15, 4.73, 5.29], [2.27, 7.88, 4.85], [0.12, 8.65, 11.19], [8.86, 7.96, 13.69], [1.93, 7.91, 8.35], [10.08, 9.55, 2.97], [3.55, 8.3, 12.5], [0.85, 2.18, 3.08], [3.62, 12.04, 14.07], [1.11, 6.05, 13.26], [0.09, 9.26, 0.58], [5.48, 13.01, 4.26], [12.66, 7.05, 2.85], [5.51, 3.91, 3.32], [12.14, 6.57, 13.28], [11.11, 2.37, 11.54], [7.75, 10.18, 10.96], [11.07, 4.94, 6.81], [11.32, 10.31, 12.43], [10.08, 1.2, 6.8], [9.6, 0.26, 13.87], [0.52, 12.06, 12.47], [11.94, 12.17, 1.15], [3.59, 10.23, 2.75]], "Sb": [[11.4, 11.46, 10.27], [9.63, 3.89, 0.02], [5.75, 5.93, 1.69], [4.66, 12.92, 12.0], [13.31, 5.83, 7.3], [2.92, 4.48, 5.67], [5.85, 1.15, 9.85], [14.04, 12.38, 2.41], [8.18, 3.09, 3.5], [4.96, 13.13, 8.04], [7.66, 11.93, 7.49], [11.93, 8.34, 0.96], [0.62, 0.53, 10.12], [8.1, 0.49, 5.53], [11.32, 11.74, 6.28], [1.27, 10.46, 7.83], [10.68, 3.88, 9.59], [3.81, 11.16, 9.92], [1.1, 4.33, 1.78], [3.48, 0.39, 4.05], [6.0, 9.71, 8.63], [13.18, 9.58, 5.84], [3.09, 5.87, 11.9], [6.41, 2.71, 7.45], [9.63, 9.07, 8.27], [12.56, 13.72, 4.55], [7.48, 12.28, 12.31], [13.7, 4.0, 13.35]]}}, "density": {"method": "The volume that VASP's r²SCAN+rVV10 gave after the learned potential's quench.", "known_error": "It was about 4% under the measured density in 32 chalcogenide glasses and films.", "g_per_cm3": 4.34}, "thermal_conductivity": {"method": "Calculated by the harmonic theory of Allen and Feldman, in r²SCAN+rVV10 without spin, by our plane-wave PAW DFT code. That relaxed the cell's atoms again at its volume, to 0.003 eV/Å, and found its force constants by perturbation theory, at 300 eV and Γ. They were interpolated to 4×4×4 wavevectors. The long-ranged forces of the Born charges are left out in this cell, and the levels there are smeared by 0.05 eV. A mode's diffusivity sums its couplings to the others by the heat flux, and we gave that sum's delta function a Gaussian's standard deviation of 0.47 meV, which is four spacings of the lower half of the modes. The modes have Bose–Einstein statistics, and the structure is frozen at every temperature. Anharmonicity, the long free paths of sound waves, any electrons' heat and a film's interfaces are left out.", "known_error": "It usually reads low, and it failed its check on changes. For about 35 chalcogenide glasses and films at room temperature, it gave a median of about 0.75 of the measured value, and 0.6 to 1.15 for eight in ten. Most bulk selenides read about 0.7, as did Ge₂Sb₂Te₅, the best-measured film, while one laboratory's films and two Te-rich glasses mostly read high. It followed the changes among bulk Ge–Ga–Se glasses, but among like tellurides it did worse than assuming none. Other temperatures are unchecked, and many such glasses soften or crystallise below 600 K.", "at_300_k_w_per_m_k": 0.173, "along_x_y_and_z_at_300_k_w_per_m_k": [0.154, 0.2, 0.164], "by_temperature_w_per_m_k": {"100 K": 0.152, "150 K": 0.163, "200 K": 0.168, "250 K": 0.171, "300 K": 0.173, "400 K": 0.174, "500 K": 0.175, "600 K": 0.176}, "notes_on_the_results": {"cautions": ["Its response to a field was very uneven, or off by over 10% by the program's estimate, so it was run again without the field."]}}, "run_times": ["r²SCAN+rVV10 relaxation, perturbation theory with a field and Allen–Feldman sums in our DFT code (103 atoms): 951 s on 16 vCPUs (AMD EPYC).", "r²SCAN+rVV10 relaxation, perturbation theory and Allen–Feldman sums in our DFT code (103 atoms): 742 s on 16 vCPUs (AMD EPYC)."]}